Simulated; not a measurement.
{"material": "amorphous SiO₂/largely crystalline HfO₂ with an oxide layer of 75% V and 25% Nb", "family": "dipole layers between amorphous silica and largely crystalline hafnia", "design": {"dopant": "V", "codopant": "Nb", "share": 25}, "added_cations_1e14_per_cm2": {"Nb": 1.81, "V": 5.44}, "method": "Learned potentials made this structure. NEP89 quenched the two films, and PET-MAD relaxed them, and then, with every mass set to 25 u, melted the middle of the stack at 5000 K, held it at 3200 K for 4.5 ps, cooled it to 1400 K in 9 ps and then to 100 K, and relaxed it. r²SCAN at 500 eV (PAW, Γ point, dipole correction) then relaxed it for up to 12 steps, towards 0.12 eV/Å. Atoms tagged 0 stayed where the potentials put them, and those tagged 2 moved as one body. The undoped stacks' and crystalline oxides' values were calculated beforehand in the DFT code, with the same PAW files. A threshold shift is the vacuum step of a blank, which is the same stack with a layer of HfO₂, less this stack's.", "check_against_measurements": "This method missed its check: for six elements, differences between mean shifts were 0.32 V off, where 0.25 was allowed and predicting no change gives 0.44. That supports a large change's direction, and not its size. The other quantities are unchecked. No measured shift was compared for Nb. No measured shift was compared for V.", "limits": "There is no silicon channel, gate metal or fixed charge, and the layer was put at the interface by hand. The potentials have no explicit long-range electrostatics. PET-MAD's energies favour large dipoles more than r²SCAN's do, so it probably exaggerates differences between layers. The slab's free faces can set its gap. The melt's height is fixed by an assumed volume for each oxide, which the added thickness mostly repeats.", "note": "This is one small glass. Its step scatters from glass to glass by 0.6 to 1.2 V, depending on the layer, so only the mean of many is a prediction. A state's shares are as the DFT code divides it among the atoms, and another division would give other shares.", "zero_of_the_shifts": "The blank only adds HfO₂ to HfO₂, which should shift nothing, yet its vacuum step lies 0.26 ± 0.05 V from that of the stack with no layer, for an unknown cause. So the zero of these shifts is unsure by about that much, and those from the blank were mostly more negative than the measured ones.", "threshold_shift_of_all_cells_V": {"mean": -0.271, "standard_error": 0.072, "cells": 125, "mean_from_the_stack_with_no_layer": -0.012}, "r2SCAN": {"vacuum_step_hafnia_less_silica_eV": -0.319, "slab_gap_eV": 1.809, "highest_filled_state_shares": {"O": 0.95, "Si": 0.0, "Hf": 0.05, "V": 0.0, "Nb": 0.0}, "lowest_empty_state_shares": {"O": 0.24, "Si": 0.0, "Hf": 0.02, "V": 0.73, "Nb": 0.01}, "threshold_shift_V": -1.205, "largest_force_left_eV_per_angstrom": 0.1, "dopants": {"Nb": {"effective_coordination_number": 4.55, "oxygen_bond_angstrom": 1.905, "share_of_its_oxygens_on_Si": 0.25, "share_of_its_oxygens_on_Hf": 0.38}, "V": {"effective_coordination_number": 3.72, "oxygen_bond_angstrom": 1.716, "share_of_its_oxygens_on_Si": 0.26, "share_of_its_oxygens_on_Hf": 0.39}}, "Si_O_Si_bridges": 44, "oxygens_on_one_Si": 8, "O_O_bonds": 0}, "structure_from_the_learned_potentials": {"cell_angstrom": [10.5, 10.5, 30.0], "elements": "O Si Si O O O Si O O O O Si O Si Si O Si Si O O O Si Si O O O O O O O O O Si O O O Si Si O O O Si O O O O Si O Si O Si O O O O Si O O Si Si O O Si Si O O Si O Si O O O Hf O O Hf O O Hf O O O Hf Hf Hf O O Hf O O Hf O O Hf O O O Hf O O O O O O Hf Hf O O O O O O O O O O O Hf Hf O O O O O O Hf Hf O O Hf O O Hf Hf Hf O O O O Hf O Hf Hf Hf O V V O O Nb V O O O O O O O V O O O O O O O V O O V Nb O", "tags": "1101111001111010111110111011011110010100000000110000011001111100100100001221221122211221221112221111111221112112122212211121221222112222211112211111111111111111111111111111", "positions_angstrom": [[1.833, 2.686, 9.49], [1.78, 8.237, 9.496], [0.545, 3.571, 8.879], [1.223, 9.663, 12.419], [10.282, 4.236, 10.134], [3.04, 5.44, 12.874], [4.195, 4.324, 12.58], [4.433, 6.752, 5.292], [5.133, 9.379, 5.788], [5.486, 9.618, 10.306], [4.813, 5.461, 9.505], [9.621, 5.533, 10.862], [7.942, 8.997, 10.176], [8.955, 9.348, 6.929], [5.224, 9.63, 13.631], [5.259, 4.156, 5.348], [8.77, 8.584, 14.166], [6.6, 8.684, 11.058], [8.333, 9.999, 14.803], [4.53, 1.618, 9.853], [8.373, 5.37, 11.925], [8.358, 6.497, 8.182], [2.644, 10.077, 11.74], [5.68, 4.96, 12.387], [3.641, 3.494, 11.327], [4.256, 7.725, 7.73], [9.018, 6.457, 9.666], [0.338, 6.069, 11.811], [6.817, 6.023, 8.106], [4.806, 8.402, 14.629], [6.47, 7.06, 11.049], [6.437, 9.179, 12.611], [5.688, 0.518, 9.491], [9.848, 2.943, 7.905], [9.446, 10.3, 8.143], [3.889, 9.879, 12.743], [4.066, 5.213, 5.726], [3.11, 2.245, 10.44], [5.896, 3.523, 7.759], [5.955, 1.586, 5.833], [10.474, 4.151, 5.616], [6.244, 3.152, 6.213], [1.408, 8.662, 7.966], [2.59, 8.597, 5.725], [10.284, 9.016, 6.003], [8.441, 7.936, 7.503], [6.832, 5.5, 11.394], [9.764, 0.117, 10.771], [6.064, 0.06, 6.447], [7.864, 3.404, 6.026], [1.165, 8.214, 6.433], [2.559, 4.74, 5.279], [1.379, 4.453, 7.782], [7.312, 0.914, 9.616], [2.514, 1.145, 11.435], [1.242, 4.994, 6.23], [0.971, 6.608, 6.262], [2.538, 6.773, 9.377], [10.384, 9.304, 11.567], [8.625, 10.395, 9.619], [4.347, 3.467, 13.978], [6.949, 4.398, 10.158], [9.262, 3.897, 6.69], [3.867, 6.323, 8.519], [2.758, 9.252, 10.324], [5.434, 0.229, 7.946], [4.122, 8.143, 6.132], [0.399, 8.283, 10.375], [6.134, 4.733, 8.82], [9.126, 5.378, 7.332], [7.634, 10.082, 6.29], [3.843, 5.244, 7.325], [3.975, 2.128, 19.385], [5.582, 7.626, 22.905], [5.581, 10.349, 22.711], [2.045, 4.52, 17.339], [9.082, 7.625, 22.903], [7.334, 5.139, 24.666], [0.172, 7.409, 19.193], [0.352, 3.676, 20.828], [9.084, 10.349, 22.712], [0.331, 2.699, 24.716], [9.082, 3.846, 24.293], [9.06, 4.701, 20.581], [7.353, 2.049, 19.08], [3.831, 5.14, 24.666], [9.08, 2.375, 22.903], [3.978, 7.357, 19.426], [3.831, 7.948, 24.718], [7.332, 2.698, 24.721], [9.038, 10.046, 20.598], [0.064, 1.062, 21.138], [0.503, 6.266, 20.915], [9.083, 9.096, 24.295], [0.332, 7.948, 24.718], [0.333, 10.39, 24.668], [5.716, 0.329, 14.602], [2.102, 4.752, 20.663], [5.591, 6.031, 19.129], [0.544, 8.819, 17.333], [7.325, 6.173, 21.054], [7.346, 8.91, 20.892], [2.06, 0.505, 19.469], [0.331, 5.14, 24.666], [2.083, 3.846, 24.292], [7.317, 7.385, 19.398], [3.719, 9.024, 20.859], [5.589, 8.534, 19.255], [7.332, 10.388, 24.668], [4.089, 1.109, 21.083], [9.042, 8.543, 19.127], [9.084, 5.099, 22.708], [3.824, 3.673, 20.749], [2.083, 10.348, 22.711], [5.583, 5.1, 22.71], [5.583, 2.375, 22.906], [0.433, 9.015, 20.762], [5.583, 3.846, 24.293], [7.332, 6.511, 23.192], [3.791, 6.234, 21.1], [2.532, 5.715, 18.917], [8.926, 4.962, 15.267], [2.083, 2.374, 22.903], [7.329, 0.949, 20.899], [3.832, 2.699, 24.719], [3.832, 1.259, 23.194], [5.657, 4.691, 20.593], [7.333, 7.947, 24.72], [2.081, 5.099, 22.71], [2.082, 9.095, 24.294], [0.662, 6.303, 17.263], [2.132, 8.304, 19.234], [0.331, 6.51, 23.192], [5.583, 9.096, 24.295], [0.331, 1.26, 23.193], [2.082, 7.626, 22.902], [3.832, 10.39, 24.669], [6.52, 4.093, 16.103], [3.228, 5.492, 15.989], [0.203, 2.079, 19.494], [1.976, 3.128, 18.928], [7.331, 1.26, 23.194], [3.832, 6.511, 23.192], [5.613, 10.089, 20.604], [5.626, 3.255, 19.046], [7.036, 0.155, 15.905], [2.078, 9.64, 20.487], [7.461, 6.772, 17.219], [2.358, 7.946, 15.444], [7.337, 5.966, 15.664], [1.265, 5.298, 13.103], [5.499, 0.785, 18.985], [3.727, 3.246, 17.013], [0.948, 6.015, 14.488], [9.125, 3.26, 19.001], [6.63, 9.427, 16.808], [9.081, 6.064, 19.159], [9.155, 0.772, 19.011], [3.975, 7.302, 15.685], [7.304, 1.461, 16.999], [9.301, 8.697, 12.618], [7.372, 3.609, 20.735], [4.222, 7.65, 17.243], [9.258, 2.317, 14.819], [5.372, 6.034, 15.202], [10.047, 8.06, 15.03], [10.069, 3.649, 14.965], [0.646, 3.508, 16.33], [0.591, 3.736, 13.392], [0.765, 7.702, 16.187], [4.737, 4.155, 15.702], [7.706, 7.357, 14.37]]}, "structure_after_r2SCAN": {"cell_angstrom": [10.5, 10.5, 30.0], "elements": "O Si Si O O O Si O O O O Si O Si Si O Si Si O O O Si Si O O O O O O O O O Si O O O Si Si O O O Si O O O O Si O Si O Si O O O O Si O O Si Si O O Si Si O O Si O Si O O O Hf O O Hf O O Hf O O O Hf Hf Hf O O Hf O O Hf O O Hf O O O Hf O O O O O O Hf Hf O O O O O O O O O O O Hf Hf O O O O O O Hf Hf O O Hf O O Hf Hf Hf O O O O Hf O Hf Hf Hf O V V O O Nb V O O O O O O O V O O O O O O O V O O V Nb O", "tags": "1101111001111010111110111011011110010100000000110000011001111100100100001221221122211221221112221111111221112112122212211121221222112222211112211111111111111111111111111111", "positions_angstrom": [[1.808, 2.63, 9.458], [1.809, 8.252, 9.484], [0.545, 3.571, 8.879], [1.254, 9.68, 12.39], [10.296, 4.231, 10.133], [3.133, 5.455, 12.787], [4.238, 4.306, 12.44], [4.433, 6.752, 5.292], [5.133, 9.379, 5.788], [5.506, 9.591, 10.268], [4.82, 5.467, 9.499], [9.659, 5.548, 10.845], [7.966, 8.99, 10.126], [8.955, 9.348, 6.929], [5.271, 9.52, 13.585], [5.259, 4.156, 5.348], [8.914, 8.433, 14.099], [6.631, 8.66, 11.005], [8.439, 9.862, 14.671], [4.536, 1.596, 9.831], [8.417, 5.354, 11.898], [8.358, 6.497, 8.182], [2.684, 10.077, 11.731], [5.719, 4.95, 12.304], [3.635, 3.548, 11.164], [4.256, 7.725, 7.73], [9.048, 6.464, 9.651], [0.391, 6.09, 11.76], [6.817, 6.023, 8.106], [4.937, 8.219, 14.505], [6.522, 7.038, 10.973], [6.484, 9.131, 12.55], [5.702, 0.506, 9.487], [9.848, 2.943, 7.905], [9.446, 10.3, 8.143], [3.919, 9.812, 12.729], [4.066, 5.213, 5.726], [3.111, 2.229, 10.392], [5.896, 3.523, 7.759], [5.955, 1.586, 5.833], [10.474, 4.151, 5.616], [6.244, 3.152, 6.213], [1.408, 8.662, 7.966], [2.59, 8.597, 5.725], [10.284, 9.016, 6.003], [8.441, 7.936, 7.503], [6.888, 5.495, 11.35], [9.772, 0.118, 10.771], [6.064, 0.06, 6.447], [7.864, 3.404, 6.026], [1.165, 8.214, 6.433], [2.559, 4.74, 5.279], [1.379, 4.453, 7.782], [7.32, 0.914, 9.618], [2.581, 1.157, 11.454], [1.242, 4.994, 6.23], [0.971, 6.608, 6.262], [2.548, 6.779, 9.378], [10.424, 9.301, 11.537], [8.638, 10.401, 9.617], [4.397, 3.326, 13.736], [6.988, 4.386, 10.122], [9.262, 3.897, 6.69], [3.867, 6.323, 8.519], [2.785, 9.281, 10.294], [5.434, 0.229, 7.946], [4.122, 8.143, 6.132], [0.43, 8.296, 10.342], [6.134, 4.733, 8.82], [9.126, 5.378, 7.332], [7.634, 10.082, 6.29], [3.843, 5.244, 7.325], [4.236, 1.598, 19.238], [5.889, 7.062, 22.722], [5.887, 9.786, 22.529], [2.291, 4.136, 17.145], [9.388, 7.062, 22.721], [7.64, 4.576, 24.484], [0.486, 6.914, 19.088], [0.652, 3.153, 20.632], [9.391, 9.785, 22.529], [0.638, 2.135, 24.534], [9.388, 3.283, 24.11], [9.343, 4.194, 20.4], [7.622, 1.603, 18.966], [4.137, 4.576, 24.484], [9.386, 1.811, 22.721], [4.265, 6.879, 19.27], [4.137, 7.384, 24.536], [7.638, 2.134, 24.539], [9.34, 9.553, 20.41], [0.382, 0.538, 20.928], [0.785, 5.736, 20.767], [9.39, 8.532, 24.112], [0.639, 7.384, 24.535], [0.639, 9.827, 24.486], [5.767, 0.21, 14.56], [2.379, 4.229, 20.488], [5.861, 5.541, 18.923], [0.849, 8.619, 17.222], [7.613, 5.633, 20.864], [7.656, 8.39, 20.719], [2.385, -0.003, 19.308], [0.637, 4.577, 24.484], [2.389, 3.282, 24.11], [7.626, 6.894, 19.243], [4.018, 8.491, 20.708], [5.888, 8.037, 19.086], [7.638, 9.825, 24.486], [4.369, 0.558, 20.908], [9.359, 8.051, 18.962], [9.39, 4.536, 22.526], [4.072, 3.135, 20.578], [2.389, 9.785, 22.529], [5.889, 4.536, 22.528], [5.889, 1.811, 22.723], [0.741, 8.505, 20.622], [5.889, 3.283, 24.111], [7.638, 5.947, 23.01], [4.109, 5.685, 20.903], [2.742, 5.254, 18.751], [9.131, 4.76, 15.036], [2.389, 1.811, 22.721], [7.625, 0.426, 20.748], [4.138, 2.135, 24.537], [4.138, 0.696, 23.012], [5.904, 4.196, 20.394], [7.639, 7.384, 24.538], [2.387, 4.536, 22.527], [2.389, 8.532, 24.111], [0.923, 6.068, 17.112], [2.422, 7.826, 19.091], [0.637, 5.946, 23.01], [5.889, 8.533, 24.112], [0.637, 0.696, 23.011], [2.388, 7.063, 22.719], [4.138, 9.826, 24.487], [6.737, 3.853, 15.76], [3.393, 5.228, 15.798], [0.484, 1.586, 19.292], [2.251, 2.623, 18.66], [7.637, 0.697, 23.012], [4.138, 5.947, 23.01], [5.921, 9.577, 20.43], [5.853, 2.768, 18.87], [7.149, -0.043, 15.779], [2.384, 9.161, 20.363], [7.726, 6.454, 17.067], [2.529, 7.716, 15.277], [7.539, 5.744, 15.476], [1.363, 5.259, 12.987], [5.793, 0.296, 18.831], [3.976, 2.976, 16.733], [1.026, 5.872, 14.411], [9.413, 2.785, 18.832], [6.766, 9.182, 16.626], [9.388, 5.568, 18.986], [9.41, 0.297, 18.827], [4.132, 7.06, 15.543], [7.51, 1.222, 16.87], [9.376, 8.595, 12.539], [7.635, 3.102, 20.538], [4.37, 7.356, 17.108], [9.446, 2.125, 14.558], [5.557, 5.839, 15.076], [10.188, 7.943, 14.968], [10.264, 3.45, 14.744], [0.834, 3.255, 16.097], [0.773, 3.655, 13.169], [0.956, 7.505, 16.076], [4.93, 3.938, 15.453], [7.854, 7.197, 14.244]]}, "run_times": ["melt and quench of 2 cells with the learned potential PET-MAD, 64 runs (172 atoms): 3,737 to 7,446 s each on 4 vCPUs (AMD EPYC, Intel Xeon).", "r²SCAN relaxation, 128 runs (172 atoms): 113 to 1,363 s each on 16 vCPUs (AMD EPYC, Intel Xeon).", "HSE06 single point, 4 runs (172 atoms): 660 to 1,230 s each on 16 vCPUs (AMD EPYC, Intel Xeon)."]}